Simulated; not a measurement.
{"formula": "Ti4Rh3Cu4", "space_group": "Immm", "property": "Bader charges", "method": {"name": "r²SCAN, with Bader's analysis of the density", "program": "our DFT code", "known_error": "In our tests on over 100 crystals, our DFT code's and VASP's mean charges of an element differed by 0.01 e in the median, and by about 0.3 e at most, in perchlorates, where our DFT code's match a calculation with all the electrons."}, "notes": ["Sites are numbered by element in the order of the structure's list, and are given only where an element's atoms differ by 0.05 e or more.", "A Bader charge is not an oxidation state: in a salt it's usually smaller, and in an alloy it also counts how the atoms share the space.", "Our own script averages the atoms' charges, and gives any maximum of the density on a bond between two like atoms of a non-metal or metalloid to those atoms.", "Electrons between the atoms, as in an electride, count as an atom's unless the density has a maximum there."], "caution": "The crystal's structure or ground state is in some doubt; see the notes after the results.", "structure": {"cell": {"a": 2.941, "b": 3.417, "c": 30.14}, "sites": [["Ti", "4i", 0, 0, 0.182], ["Ti", "4i", 0, 0, 0.4504], ["Rh", "2a", 0, 0, 0], ["Rh", "4i", 0, 0, 0.3608], ["Cu", "4i", 0, 0, 0.0925], ["Cu", "4i", 0, 0, 0.2694]], "relaxed_in": "r²SCAN", "starting_structure": "a calculated one from the Alexandria database"}, "values": {"mean_charges_e": {"Ti": 1.42, "Rh": -1.23, "Cu": -0.5}, "charges_of_unlike_sites_e": {"Rh1": -1.5, "Rh2": -1.1, "Cu1": -0.45, "Cu2": -0.54}, "mean_basin_volumes_Å3": {"Ti": 9.7, "Rh": 19.0, "Cu": 13.9}}, "ground_state": {"method": "r²SCAN", "program": "our DFT code", "energy_above_hull_meV_per_atom": 25, "magnetic_order": "antiferromagnetic"}, "notes_on_the_results": {"notes": ["The remaining notes are on the crystal's structure and ground state.", "Only some starts reach its moments, and DFT often gives such a metal moments that the real one lacks, so this one's may not be real."]}, "run_times": {"this_property": ["Our DFT code, r²SCAN single point with Bader charges (22 atoms, 324 k-points, spin-polarised): 2.2 min on 16 vCPUs (AMD EPYC)."]}}